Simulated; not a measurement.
{"material": "rock-salt SrO with 1 Ba for Sr in 16 formula units, stress-free", "wanted": "its permittivity, soft modes and gap, as a capacitor's dielectric", "series": ["rock-salt MO with 1 Ba for M in 16 formula units, stress-free: M changes", "rock-salt SrO with 1 M for Sr in 16 formula units, stress-free: M changes", "rock-salt SrO with n times 1 Ba for Sr, with its cations in a quasi-random order, stress-free: the share changes"], "method": "Plane-wave PAW DFT in VASP 6.6.1 (a patched build, r10), at 0 K and without spin, in a neutral periodic cell, Sr₁₅BaO₁₆. It has a cutoff of 600 eV, mostly the GW potentials, a correction for Pulay stress, and 16 k-points, moved a quarter of a step off Γ. The learned potential PET-MAD searched for distortions from 34 shaken starts, and PBEsol relaxed its lowest minimum. Each functional relaxed the atoms and the lattice itself, and went on downhill wherever a vibration at Γ was unstable, alone or with a strain, whose stiffness was taken from the learned potential. So only distortions with this cell's period were tried. Force constants are by central differences: along all 93 directions in PBEsol, and along the soft and polar ones (9 in r²SCAN+rVV10 and 6 in the LDA) in the others, with PBEsol's between the rest. Optical permittivities and Born charges are by perturbation theory, which VASP doesn't have for meta-GGAs. So each permittivity that is labelled r²SCAN+rVV10 has that functional's structure and forces, but PBEsol's optical part and Born charges on that structure. For fields of 1 MV/cm, the atoms are relaxed at fixed strain under the field's forces on their zero-field Born charges, with the symmetry that the field leaves. Gaps are on a finer mesh through Γ. A hybrid's is for the r²SCAN+rVV10 structure, as PBEsol's gap there plus the hybrid's change from it on a coarse mesh. The dielectric-dependent hybrid is PBE0 with its share of exact exchange set to 1 over PBEsol's mean optical permittivity there.", "definitions": "Permittivities are relative and at fixed strain, for one domain with classical ions at 0 K, and have no part from moving walls, hopping defects or carriers. a, b and c are the conventional axes of the ideal rock-salt structure, as this cell deforms them. Where it shears them, values along a, b and c are along the three perpendicular directions that lie nearest to them. A mean is a third of the trace. A numerical range is for every force constant being 0.1 eV/Å² stiffer or softer, and a permittivity is given as over a value where a direction that carries a dipole is too flat to resolve. The permittivity between two fields is the change in electric displacement over the change in field, each applied to the relaxed cell. An axis's soft mode is the lowest transverse vibration that gives at least a tenth of the ions' permittivity along it, or else the one that gives most. Where several give about a tenth, a slight change in the forces can change which that is. A negative frequency is an imaginary one. A polar distortion is one that allows a polarisation which the ions on their ideal sites wouldn't, and may be only a dopant's off-centring. Shifts are from the nearest ideal sites, less the anions' mean shift. Their polarisation has no part from the electrons, and includes that of the atoms that move around a dopant or vacancy, which isn't ferroelectricity. Space groups hold within 0.012 Å, and coordinations are Hoppe's effective ones. A cell's framework is the bonds of the cations on Sr's sites, up to 1.3 times each one's mean length. The cell counts as its phase while it keeps most of the ideal framework's bonds, gains few others, and keeps roughly its shape, so it may be tilted, distorted, or rebuilt around a dopant.", "known_errors": ["Against measurements, where the first method is judged by marks that were set beforehand. In these checks alone, a cell with any polar distortion counts as having a 1/ε of 0, since none of the measured crystals is ferroelectric.", "1/ε of rock-salt oxides at room temperature, in r²SCAN+rVV10, PBEsol and the LDA: 4 values are off by a mean 20%, 32% and 29%, or with signs −18%, −32% and −27% (mark 20%). That passes.", "1/ε between undoped oxides or their axes, in r²SCAN+rVV10, PBEsol and the LDA: 20 changes are off by 23%, 24% and 26% of their mean size (mark 50%); the sign is right in 20, 20 and 20 of 20 (mark 80%). That passes. Scored again afterwards, with each polar cell's own permittivity: 20 changes are off by 24%, 26% and 26% of their mean size; the sign is right in 20, 19 and 20 of 20.", "1/ε with doping or alloying, in rutile, perovskites and MgO, where Al in rutile has only a sign, in r²SCAN+rVV10, PBEsol and the LDA: 7 changes are off by 132%, 122% and 136% of their mean size (mark 50%); the sign is right in 8, 5 and 7 of 10 (mark 80%). That misses. Scored again afterwards, with each polar cell's own permittivity: 7 changes are off by 62%, 72% and 63% of their mean size; the sign is right in 8, 6 and 7 of 10.", "The permittivity in a field has no check against measurements for such oxides.", "Undoped oxides' soft modes at room temperature, in r²SCAN+rVV10, PBEsol and the LDA: 11 values are off by a mean 17%, 27% and 15%, or with signs −14%, −27% and −9% (mark 15%). That misses.", "Undoped oxides' lattice constants at room temperature, in r²SCAN+rVV10, PBEsol and the LDA: 12 values are off by a mean 0.2%, 0.3% and 1.2%, or with signs −0.2%, −0.3% and −1.2% (mark 0.5%). That passes.", "Undoped oxides' optical permittivity, which for the first method is PBEsol's on its structure, in r²SCAN+rVV10, PBEsol and the LDA: 7 values are off by a mean 15%, 16% and 15%, or with signs 15%, 16% and 15% (mark 10%). That misses.", "Undoped oxides' gaps, mostly optical ones, in HSE06, the dielectric-dependent hybrid, r²SCAN+rVV10, PBEsol and the LDA: 18 values are off by a mean 8%, 6%, 29%, 42% and 40%, or with signs −2.6%, 3.0%, −29%, −42% and −40% (mark 10%); 11 changes are off by 38%, 20%, 38%, 48% and 43% of their mean size (mark 50%); the sign is right in 10, 11, 10, 9 and 10 of 11 (mark 80%). That passes.", "A finer k-mesh moved a soft mode's force constant by up to 0.1 eV/Å² in rutile, anatase and SrTiO₃, which is about 3% of a permittivity of 100, and 30% of one of 1,000. Equivalent axes can differ by as much. Four cases were repeated whole on finer meshes, which moved their gaps by under 1%.", "In the first 63 repeats in Quantum ESPRESSO, with other potentials, PBEsol's 1/ε differed by a median 3%. Soft crystals differed more: KTaO₃'s permittivity was about 330 here and 2,500 there, and BaO's 109 and 75.", "A doped cell is one arrangement, and not an average over them. So the arrangement, and the cell's shape, can decide the sign of a change, and of a trend with the share.", "The learned potential slightly favours polar forms. Of the first 135 cells that were searched again from another seed, two ended lower, by 1 and 4 meV per formula unit. "], "static_permittivity_along_a_b_c": {"r²SCAN+rVV10": [18.5, 18.5, 18.5], "PBEsol": [21.7, 21.7, 21.7], "LDA": [20.5, 20.5, 20.5]}, "mean_static_permittivity": {"r²SCAN+rVV10": 18.5, "PBEsol": 21.7, "LDA": 20.5}, "optical_permittivity_along_a_b_c": {"PBEsol on the r²SCAN+rVV10 structure": [3.9, 3.9, 3.9], "PBEsol": [3.9, 3.9, 3.9], "LDA": [3.91, 3.91, 3.91]}, "along c (the most polarisable axis in PBEsol)": {"static_permittivity's_numerical_range": {"r²SCAN+rVV10": [18.2, 18.9], "PBEsol": [21.2, 22.2], "LDA": [20.1, 20.9]}, "permittivity_between_fields_of_±1_MV_per_cm": {"r²SCAN+rVV10": 18.5, "PBEsol": 21.6, "LDA": 20.5}, "polarisation_gained_in_each_field_uC_per_cm2": {"r²SCAN+rVV10": [1.55, 1.55], "PBEsol": [1.83, 1.83], "LDA": [1.73, 1.73]}, "energy_stored_in_each_field_J_per_cm3": {"r²SCAN+rVV10": [0.77, 0.77], "PBEsol": [0.92, 0.92], "LDA": [0.87, 0.87]}}, "soft_mode_along_a_b_c_per_cm": {"r²SCAN+rVV10": [191, 191, 191], "PBEsol": [181, 181, 181], "LDA": [192, 192, 192]}, "its_share_of_the_ions'_permittivity": {"r²SCAN+rVV10": [0.1, 0.1, 0.1], "PBEsol": [0.41, 0.41, 0.41], "LDA": [0.29, 0.29, 0.29]}, "the_cell's_lowest_and_highest_optical_vibration_per_cm": {"PBEsol": [91, 431]}, "gap_eV": {"r²SCAN+rVV10": 3.48, "PBEsol": 2.94, "LDA": 2.8, "HSE06": 4.57, "dielectric-dependent hybrid": 5.36}, "dielectric-dependent_hybrid's_share_of_exact_exchange": 0.257, "space_group": {"r²SCAN+rVV10": "Im-3m", "PBEsol": "Im-3m", "LDA": "Im-3m"}, "a_b_c_A": {"r²SCAN+rVV10": [5.168, 5.168, 5.168], "PBEsol": [5.15, 5.15, 5.15], "LDA": [5.095, 5.095, 5.095]}, "angles_deg": {"r²SCAN+rVV10": [90.0, 90.0, 90.0], "PBEsol": [90.0, 90.0, 90.0], "LDA": [90.0, 90.0, 90.0]}, "volume_per_formula_unit_A3": {"r²SCAN+rVV10": 34.51, "PBEsol": 34.15, "LDA": 33.06}, "mean_polar_shift_of_Sr_along_a_b_c_A": {"r²SCAN+rVV10": [0.0, 0.0, 0.0], "PBEsol": [0.0, 0.0, 0.0], "LDA": [0.0, 0.0, 0.0]}, "what_explains_them_in_r²SCAN+rVV10": {"by_element": {"Sr": {"mean_bond_A": 2.578, "shortest_bond_A": 2.507, "coordination": 6.0, "largest_shift_A": 0.02, "mean_PBEsol_born_charge_along_a_b_c_e": [2.45, 2.45, 2.45]}, "Ba": {"mean_bond_A": 2.661, "shortest_bond_A": 2.661, "coordination": 6.0, "largest_shift_A": 0.0, "mean_PBEsol_born_charge_along_a_b_c_e": [2.74, 2.74, 2.74]}, "O": {"largest_shift_A": 0.08, "mean_PBEsol_born_charge_along_a_b_c_e": [-2.47, -2.47, -2.47]}}, "framework's_bonds": {"ideal": 96, "lost": 0, "new": 0}, "valence_edge": {"over_the_mean_potential_at_the_oxygen_cores_eV": 121.12, "elements'_shares": {"O": 0.88, "Ba": 0.06, "Sr": 0.06}}, "conduction_edge": {"over_the_mean_potential_at_the_oxygen_cores_eV": 124.6, "elements'_shares": {"Sr": 0.93, "Ba": 0.05}}}, "changes": {"from": "rock-salt SrO, stress-free", "1000 over the mean static permittivity": {"r²SCAN+rVV10": -4.8, "PBEsol": -4.8, "LDA": -5.2, "methods_agree_on_the_sign": "yes"}, "the permittivity between fields of ±1 MV/cm along the most polarisable axis": {"r²SCAN+rVV10": 1.6, "PBEsol": 2.0, "LDA": 1.8, "methods_agree_on_the_sign": "yes"}, "the gap, in eV": {"r²SCAN+rVV10": -0.27, "PBEsol": -0.25, "LDA": -0.31, "HSE06": -0.24, "dielectric-dependent hybrid": -0.26, "methods_agree_on_the_sign": "yes"}}, "r²SCAN+rVV10_structure": {"cell_A": [[5.168, 5.168, 5.168], [5.168, 5.168, -5.168], [-5.168, 5.168, -5.168]], "fractional_positions": {"Sr": "0.2500 0.9985 0.7485; 0.9985 0.2500 0.2515; 0.9985 0.9985 0.0000; 0.9985 0.7529 0.7485; 0.9985 0.5015 0.4971; 0.5015 0.2500 0.7485; 0.2500 0.5015 0.2515; 0.2500 0.7500 0.5000; 0.5015 0.9985 0.5029; 0.7529 0.9985 0.2515; 0.7500 0.2500 0.5000; 0.7471 0.5015 0.7485; 0.5015 0.7471 0.2515; 0.5015 0.5015 0.0000; 0.7500 0.7500 0.0000", "Ba": "0.2500 0.2500 0.0000", "O": "0.0000 0.0000 0.5000; 0.9926 0.2500 0.7426; 0.9926 0.5074 0.0000; 0.5074 0.9926 0.0000; 0.2500 0.9926 0.2574; 0.5000 0.5000 0.5000; 0.0000 0.7500 0.2500; 0.2500 0.5074 0.7426; 0.2500 0.2500 0.5000; 0.5074 0.2500 0.2574; 0.7500 0.0000 0.7500; 0.5000 0.7500 0.7500; 0.2500 0.7500 0.0000; 0.7500 0.5000 0.2500; 0.7500 0.2500 0.0000; 0.7500 0.7500 0.5000"}}, "run_times": ["a search with the learned potential PET-MAD, 3 runs (16 to 32 atoms): 40 to 66 s each on 16 vCPUs (AMD EPYC, Intel Xeon).", "PBEsol relaxation in VASP, 2 runs (32 atoms): 596 to 880 s each on 32 vCPUs (AMD EPYC).", "PBEsol forces on displaced atoms in VASP (32 atoms): 1,707 s on 32 vCPUs (AMD EPYC).", "r²SCAN+rVV10 relaxation in VASP (32 atoms): 1,034 s on 32 vCPUs (Intel Xeon).", "PBEsol permittivity and Born charges by perturbation theory in VASP, 2 runs (32 atoms): 2,659 to 2,851 s each on 32 vCPUs (AMD EPYC, Intel Xeon).", "r²SCAN+rVV10 forces on displaced atoms in VASP, 3 runs (32 atoms): 698 to 1,313 s each on 32 vCPUs (AMD EPYC, Intel Xeon).", "r²SCAN+rVV10 relaxation under constant forces in VASP (32 atoms): 1,526 s on 32 vCPUs (AMD EPYC).", "r²SCAN+rVV10 levels on a fine mesh in VASP (32 atoms): 485 s on 32 vCPUs (Intel Xeon).", "PBEsol relaxation under constant forces in VASP (32 atoms): 414 s on 32 vCPUs (AMD EPYC).", "PBEsol levels on a fine mesh in VASP, 2 runs (32 atoms): 328 to 467 s each on 32 vCPUs (AMD EPYC, Intel Xeon).", "LDA relaxation in VASP (32 atoms): 707 s on 32 vCPUs (AMD EPYC).", "LDA forces on displaced atoms in VASP (32 atoms): 690 s on 32 vCPUs (AMD EPYC).", "LDA permittivity and Born charges by perturbation theory in VASP (32 atoms): 2,165 s on 32 vCPUs (AMD EPYC).", "LDA relaxation under constant forces in VASP (32 atoms): 346 s on 32 vCPUs (Intel Xeon).", "LDA levels on a fine mesh in VASP (32 atoms): 524 s on 32 vCPUs (AMD EPYC).", "HSE06 single point in VASP, 3 runs (16 to 32 atoms): 338 to 2,749 s each on 32 vCPUs (AMD EPYC).", "dielectric-dependent hybrid single point in VASP (32 atoms): 2,577 s on 32 vCPUs (AMD EPYC).", "PBEsol relaxation in VASP, 4 runs (16 atoms): 122 to 214 s each on 16 vCPUs (AMD EPYC).", "PBEsol forces on displaced atoms in VASP, 2 runs (16 atoms): 356 to 486 s each on 16 vCPUs (AMD EPYC).", "r²SCAN+rVV10 relaxation in VASP, 2 runs (16 atoms): 925 to 1,218 s each on 16 vCPUs (AMD EPYC).", "PBEsol permittivity and Born charges by perturbation theory in VASP, 2 runs (16 atoms): 752 to 1,070 s each on 16 vCPUs (AMD EPYC).", "r²SCAN+rVV10 forces on displaced atoms in VASP, 3 runs (16 atoms): 663 to 1,448 s each on 16 vCPUs (AMD EPYC).", "LDA relaxation in VASP, 2 runs (16 atoms): 287 to 299 s each on 16 vCPUs (AMD EPYC).", "LDA forces on displaced atoms in VASP, 2 runs (16 atoms): 158 to 439 s each on 16 vCPUs (AMD EPYC, Intel Xeon).", "PBEsol levels on a fine mesh in VASP, 2 runs (16 atoms): 141 to 188 s each on 16 vCPUs (AMD EPYC, Intel Xeon)."]}